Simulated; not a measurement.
{"formula": "MgFe2SbO6", "space_group": "P1", "property": "relaxed structure and formation energy", "method": {"name": "r²SCAN+U (U = 2.5 eV on Fe)", "program": "dft", "known_error": "On oxides and halides with a U in our tests, it missed measured formation enthalpies by 0.03 eV per atom and volumes by 1% on average. Its competing phases and elements may have used any of our builds. Put on one zero, their energies agreed within 0.13 meV per atom in nine of ten, but about one magnetic run in fifty ended in another state."}, "notes": ["A learned potential took the relaxation's first steps, and DFT finished it. No distortion of lower symmetry was looked for, except any that an order of spins or orbitals brings, so the crystal may be unstable against one.", "The values with spin–orbit coupling rest on a further run, with no atom moved and the spins started along c. All the others leave it out.", "The hull is built from a list of measured and predicted phases of these elements, in the same method. Most of those were relaxed by a learned potential and then loosely by DFT, which in a few left the potential's cell as it was.", "The energies of the metals with a U, and of O₂, F₂ and Cl₂, each have a shift that is fitted to measured formation enthalpies.", "A label such as Fe1 counts that element's sites, in the structure's order.", "The formation energy is relative to hcp Mg, Fe's fitted energy, rhombohedral Sb and O₂'s fitted energy.", "Our list of phases has no other structure of this formula, so none was compared.", "In our tests on oxides, the gap in r²SCAN with a U missed measured ones by 0.5 eV on average, and was about as often too wide as too narrow.", "r²SCAN+U can choose the wrong magnetic order, or give one to a crystal that really has none.", "With a U, an order of the d orbitals can distort a crystal far more than it really does."], "caution": "Some of these results are doubtful; see the notes after them.", "structure": {"cell": {"a": 5.172, "b": 5.215, "c": 5.487, "alpha": 61.87, "beta": 62.41, "gamma": 60.36}, "sites": [["Mg", "1a", 0, 0, 0], ["Fe", "1a", 0.2135, 0.2055, 0.3613], ["Fe", "1a", 0.7096, 0.7097, 0.8688], ["Sb", "1a", 0.5047, 0.5047, 0.4846], ["O", "1a", 0.1153, 0.7743, 0.6918], ["O", "1a", 0.3134, 0.6106, 0.1888], ["O", "1a", 0.4134, 0.1139, 0.6874], ["O", "1a", 0.6157, 0.8828, 0.1936], ["O", "1a", 0.7769, 0.415, 0.696], ["O", "1a", 0.8898, 0.305, 0.1978]], "relaxed_in": "r²SCAN+U (U = 2.5 eV on Fe)", "before_relaxation": {"source": "a calculated one from the Alexandria database", "space_group": "R3", "cell": {"a": 5.273, "c": 14}, "sites": [["Mg", "3a", 0, 0, 0], ["Fe", "3a", 0, 0, 0.2147], ["Fe", "3a", 0, 0, 0.7094], ["Sb", "3a", 0, 0, 0.5043], ["O", "9b", 0.0093, 0.3526, 0.7688], ["O", "9b", 0.0106, 0.7173, 0.602]]}}, "values": {"formation_energy_eV_per_atom": -1.932, "energy_above_hull_meV_per_atom": 43, "band_gap_eV": 0.96, "gap_is_direct": false, "least_direct_gap_eV": 1.71, "density_g_per_cm3": 5.43, "volume_Å3_per_atom": 10.82, "magnetic_order": "ferrimagnetic", "kind_of_order_is_decided_in_this_method": true, "net_moment_μB_per_formula_unit": 1.0, "formation_energy_with_spin_orbit_eV_per_atom": -1.928, "band_gap_with_spin_orbit_eV": 0.95, "dimensions_of_bonding": 3, "is_polar": true, "nearest_neighbours_Å": {"Sb–O": 1.97, "Fe–O": 1.98, "Mg–O": 2.02}, "neighbours": {"Mg": "6 O at 2.02 to 2.20 Å [MgO₆ octahedron, angles 81 to 103°]", "Fe1": "6 O at 1.99 to 2.30 Å [FeO₆ octahedron, uneven bonds, angles 78 to 108°]", "Fe2": "6 O at 1.98 to 2.15 Å [FeO₆ octahedron, angles 75 to 105°]", "Sb": "6 O at 1.97 to 2.03 Å [SbO₆ octahedron, angles 80 to 99°]", "O1 and O5": "1 Sb at 1.97 to 1.98 Å, 2 Fe (1 at 1.98 to 1.99 and 1 at 2.24 to 2.30 Å) and 1 Mg at 2.17 to 2.20 Å", "O2, O3, O4 and O6": "1 Sb at 1.99 to 2.03 Å, 1 Mg at 2.02 to 2.18 Å and 2 Fe at 1.99 to 2.22 Å"}, "shortest_distances_of_other_pairs_Å": {"Fe–Sb": 2.84, "Mg–Fe": 2.95, "Mg–Sb": 3.72, "Fe–Fe": 3.75}, "lowest_mixture_of_other_formulas": [{"formula": "MgFe2O4", "space_group": "P4_122", "share_of_atoms": 0.35, "formation_energy_eV_per_atom": -2.111, "structure_is_from": "the Materials Project"}, {"formula": "Fe2O3", "space_group": "R-3c", "share_of_atoms": 0.25, "formation_energy_eV_per_atom": -1.703, "structure_is_from": "the Materials Project"}, {"formula": "MgSb2O6", "space_group": "P4_2/mnm", "share_of_atoms": 0.225, "formation_energy_eV_per_atom": -2.053, "structure_is_from": "the Materials Project"}, {"formula": "MgSb2O4", "space_group": "P4_2/mbc", "share_of_atoms": 0.175, "formation_energy_eV_per_atom": -1.995, "structure_is_from": "the Materials Project"}], "energy_above_that_mixture_meV_per_atom": 43}, "notes_on_the_results": {"notes": ["The crystal's structure is within 0.1 Å of space group R3.", "The crystal's relaxation began in space group R3 with 10 atoms in the primitive cell, and didn't keep that symmetry.", "Through its 6 O, Mg shares a face with 1 Fe, edges with 3 Fe, and corners with 3 Fe and 6 Sb. Through its 6 O, Fe1 shares a face with 1 Mg, edges with 3 Sb, and corners with 3 Mg and 6 Fe (Fe–O–Fe 127 to 130°). Through its 6 O, Fe2 shares a face with 1 Sb, edges with 3 Mg, and corners with 6 Fe (Fe–O–Fe 127 to 130°) and 3 Sb. Through its 6 O, Sb shares a face with 1 Fe, edges with 3 Fe, and corners with 6 Mg and 3 Fe.", "Occupations of the d shells' natural orbitals, out of 1 for each spin, with U = 2.5 eV on Fe: Fe1, majority 1.00 × 2, 0.99 × 3 and minority 0.98, 0.13, 0.09, 0.04 × 2; Fe2, majority 1.00 × 3, 0.99 × 2 and minority 0.27, 0.26, 0.10, 0.09, 0.08.", "The electrons with a U may settle in several states, and this is the lowest that a search found in this cell. The orbitals with a U have less symmetry than the starting structure, and the atoms were free to follow.", "The band gap runs from the top of the valence bands at a point near k = (0.36, 0.5, 0.23) in the majority spin to the bottom of the conduction bands at a point near k = (0.13, 0.55, 0.05) in the other. The least direct gap within one spin lies at Γ. Here k is in the reciprocal axes of the conventional cell."]}, "run_times": {"relaxation_and_ground_state": ["The learned potential PET-OMat, first guess at the structure, which DFT may not use (10 atoms): 16 s on 4 vCPUs (Intel Xeon).", "r²SCAN+U single point, 15 runs (10 atoms): from 11 s (48 k-points, spin-polarised, light settings) to 44 s (100 k-points, spin-polarised) on 4 vCPUs (AMD EPYC), summing to 6.5 min.", "r²SCAN+U single point, 15 runs (spin-polarised): from 10 s (20 atoms, 72 k-points, light settings) to 35 s (10 atoms, 384 k-points) on 16 vCPUs (AMD EPYC), summing to 4.5 min.", "r²SCAN+U search for the lowest filling of the orbitals, 3 runs (10 atoms, 3×3×3 k-mesh, spin-polarised, light settings): 73 s to 4.7 min each on 4 vCPUs (AMD EPYC), summing to 7.9 min.", "r²SCAN+U relaxation, 7 runs (spin-polarised): from 35 s (10 atoms, 196 k-points, 7 steps) to 2.0 min (10 atoms, 210 k-points, 14 steps) on 16 vCPUs (AMD EPYC), summing to 6.7 min.", "r²SCAN+U single point with band energies, 3 runs (10 atoms, spin-polarised): from 12 s (5×5×5 k-mesh, bands at 21 k-points) to 35 s (7×7×7 k-mesh, bands at 587 k-points) on 16 vCPUs (AMD EPYC), summing to 68 s.", "r²SCAN+U+SOC single point with band energies (10 atoms, 5×5×5 k-mesh, bands at 21 k-points): 52 s on 16 vCPUs (AMD EPYC).", "Together these used 4.5 vCPU-hours."]}}